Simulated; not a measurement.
{"formula": "RhIrP6", "space_group": "C2/m", "property": "Mössbauer parameters", "of": {"nucleus": "193Ir"}, "method": {"name": "r²SCAN", "program": "dft", "known_error": "These runs use's own PAW data, which differ from the ground state's."}, "notes": ["Spin–orbit coupling is left out, which can move the gradients at and beside Ir. In our tests it moved some heavy elements' by next to nothing, and Bi's in Bi₂Se₃ by over half."], "caution": "The crystal's structure or ground state is in some doubt; see the notes after the results.", "structure": {"cell": {"a": 11.368, "b": 8.035, "c": 8.036, "beta": 135.02}, "sites": [["Rh", "4e", 0.25, 0.25, 0], ["Ir", "4f", 0.25, 0.25, 0.5], ["P", "4i", 0.1398, 0, 0.9948], ["P", "4i", 0.139, 0, 0.2846], ["P", "8j", 0.0002, 0.3546, 0.6396], ["P", "8j", 0.1453, 0.3606, 0.1449]], "relaxed_in": "r²SCAN", "starting_structure": "a guess, made by putting other elements into another crystal's structure, and relaxing or resizing it with learned potentials"}, "values": {"sites": {"Ir": {"isomer_shift_mm_per_s": 0.52, "quadrupole_splitting_mm_per_s": -0.63, "Vzz_1e21_V_per_m2": -4.06, "asymmetry": 0.23, "Vzz_axis": "at 56° to its shortest bond (to P)"}}}, "ground_state": {"method": "r²SCAN", "program": "dft", "energy_above_hull_meV_per_atom": 0, "magnetic_order": "none"}, "notes_on_the_results": {"notes": ["The parameters are for atoms at rest. Velocities are for the γ ray of 73 keV. The splitting has the sign of eQVzz, for the ground level's tabulated quadrupole moment Q of +751 mb (Stone, IAEA, INDC(NDS)-0833, 2021).", "By Löwdin's projections in the DFT code, Ir's d orbitals hold 7.95 electrons, and dxy + dx²−y² − (dxz + dyz)/2 − dz² is −0.12, with z along the axis of Vzz. These counts move charge from anions to cations, so they compare only between sites with like neighbours, and to about 0.03 electron. A positive imbalance makes Vzz more positive, but uneven p orbitals, which aren't counted, often outweigh it.", "The isomer shift is against Ir metal, from the density at the nucleus by a straight line that is fitted to the measured shifts of 7 sites. So few sites make the known error itself unsure, and five of them are complex ions, which we calculated in salts of our own choice.", "The remaining notes are on the crystal's structure and ground state.", "The ground state's bands, in r²SCAN, touch or overlap only slightly, and that functional can close a real gap."]}, "run_times": {"this_property": ["r²SCAN single point with electric field gradients (16 atoms, 9×9×9 k-mesh): 90 s on 4 vCPUs (Intel Xeon).", "r²SCAN single point with electric field gradients on a coarser k-mesh as a check (16 atoms, 7×7×7 k-mesh): 57 s on 4 vCPUs (Intel Xeon).", "r²SCAN single point (16 atoms, 7×7×7 k-mesh): 13 s on 16 vCPUs (AMD EPYC).", "Together these used 13 vCPU-minutes."]}}